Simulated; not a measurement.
{"formula": "SrTeO4", "space_group": "Pbcn", "property": "large polarons", "method": {"name": "r²SCAN, by Fröhlich's model and Feynman's solution of it, from the band masses, the Born charges and the vibrations at Γ", "program": "dft", "known_error": "In our tests on six simple semiconductors and halides, the electrons' coupling lay within 20% of the value that follows from measurements in five (listed by Devreese, arXiv:cond-mat/0004497) and was half of it in CuCl (whose measured phonon we took from memory), and holes, edges of d or f bands and compounds of Pb, Bi or Po weren't tested."}, "notes": ["Spin–orbit coupling is left out. Where an edge is made of the levels of Te, other than s levels, it can change that carrier's mass severalfold, and the other values change with the mass.", "Masses are in electron masses, at the polar phonons' energy from each band edge, and α is the Fröhlich coupling. The model leaves out short-range forces, which can trap a carrier whatever its α.", "Here k is in the reciprocal vectors of the cell that is given.", "The remaining notes are on the crystal's structure and ground state.", "The gap in r²SCAN is typically 20 to 30% too narrow, by our tests."], "values": {"electron_frohlich_coupling": 2.7, "electron_polaron_binding_meV": 141, "electron_polaron_mass_m_e": 0.99, "hole_frohlich_coupling": 6.98, "hole_polaron_binding_meV": null, "hole_polaron_mass_m_e": null, "mean_longitudinal_polar_phonon_meV": 50}, "structure": {"cell": {"a": 5.601, "b": 13.148, "c": 5.03}, "sites": [["Sr", "4c", 0, 0.1663, 0.25], ["Te", "4c", 0, 0.4302, 0.25], ["O", "8d", 0.1874, 0.4577, 0.5724], ["O", "8d", 0.2143, 0.3332, 0.1316]], "relaxed_in": "r²SCAN", "starting_structure": "a measured one from the Crystallography Open Database"}, "ground_state": {"method": "r²SCAN", "program": "dft", "energy_above_hull_meV_per_atom": 0, "magnetic_order": "none"}, "notes_on_the_results": {"notes": ["ε∞ is 3.12 and ε₀ is 9.27, and 1/ε∞ − 1/ε₀, as a mean over directions, is 0.210. The longitudinal polar modes that screen most lie between 18 and 97 meV. One mean stands for them only roughly.", "Electrons, at Γ: the conductivity mass is 0.57, and α uses ⟨√m⟩² = 0.56. Summed over the polar modes, α is 2.70, and with a mean phonon of 50 meV the length √(ħ/2mω) is 11.7 Å. The polaron is bound by 141 meV, and its mass is 0.99.", "Holes, at a point near k = (0, 0.39, 0): the conductivity mass is 3.7, and α uses ⟨√m⟩² = 3.8, over 2 bands. Summed over the polar modes, α is 6.98, and with a mean phonon of 51 meV the length √(ħ/2mω) is 4.4 Å. The polaron is bound by 413 meV, and its mass is 77. With the band's anisotropy, the coupling adds to the polaron's mass, to first order, as α = 8.77 would in a round band. The bands' mixing, which is left out, would make the polaron heavier. By direction and band, the masses run from about 1.3 to 10 or more, so one mass stands for them only roughly. The polaron's binding and mass count as no value, since so strongly coupled a carrier may well trap itself and hop, which a large polaron's model doesn't describe. At Γ the valence bands are within 0.03 eV of this edge, which a parabola with that conductivity mass wouldn't be, so the holes' values are rough.", "Each band within 0.12 eV of an edge is calculated out to 0.4 Å⁻¹ from it, and interpolated smoothly between the calculated directions. The conductivity mass is from the carriers' mean squared speed in those bands, by Boltzmann's weights. Their kT is set to two fifths of the phonons' energy, so that a parabolic band's current would be carried at that energy.", "For the coupling and the range of masses, a band is taken as a parabola in each direction, which understates α and the polaron's mass where it flattens further out. Where it doesn't reach the phonons' energy, the parabola is fitted where it comes nearest to that, and is rough. In the coupling, a split-off band counts by its Boltzmann factor at 300 K, or is left out if it's over 0.04 eV away and flat in some direction. A polaron's mass is the conductivity mass times the factor that Feynman's whole solution gives for the ellipsoid that best fits its band."]}, "run_times": {"this_property": ["r²SCAN DFPT Γ-point phonons, permittivity and Born charges with their ground state (24 atoms, 24 k-points, 6×6×6 k-mesh for the field's response in a reduced basis): 6.2 min on 16 vCPUs (AMD EPYC).", "r²SCAN single point with band energies, 2 runs (24 atoms, 24 k-points): 14 s (bands at 56 k-points) and 15 s (bands at 99 k-points) on 16 vCPUs (AMD EPYC).", "r²SCAN single point with band energies (24 atoms, 24 k-points, bands at 1 k-point): 11 s on 4 vCPUs (AMD EPYC).", "Together these used 1.8 vCPU-hours."]}}